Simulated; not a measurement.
{"formula": "CaGaNbO5", "space_group": "C2/c", "property": "orbital make-up of the electronic states", "method": {"name": "r²SCAN, with Löwdin's projections of the states", "program": "our DFT code", "known_error": "In our tests on 61 crystals, our DFT code and VASP agreed within 0.05 eV on a centre and 1 point on a share nine times in ten, but another choice of orbitals often changes a share by 10 to 60% of itself, and typically moves a centre by 0.1 eV, or by 0.3 for an early metal's d and 0.7 for a metal's p."}, "notes": ["Our DFT code projects the states on free atoms' orbitals, made orthogonal by Löwdin's method, and our own script averages over energy, so counts and shares are approximate.", "A shell's centre is the mean energy of the middle 80% of its filled states, over all its element's atoms, and its marks are the means around their 10% and 90% points. Its count includes its share of the bonds, so a formally empty shell has one too.", "What a shell has below the lowest energy that is counted, as in the 2s bands of N, O and F, is left out, so its count can be short.", "Energies are from the valence-band top, and states are counted down to −12 eV, or −17 for Ga 4s. A shell may have gaps between its marks, so its centre is a mean and needn't be a level. Weight in a distant band can pull a mark far out, and the centre too.", "The shares of the highest filled and the lowest empty state are means over any states that are degenerate with them. Those within 0.3 eV can differ, since a flatter band nearby can outweigh that state.", "The rest of the states lies in shells that aren't named, such as most elements' outer s, or in no orbital, as between the atoms. Most metals' empty p shells aren't projected on, so their neighbours' counts and shares take in part of that weight.", "The empty d shell of Ca is projected on for the shares, and not for the counts.", "The d shell of Ca is wide enough to take in part of the neighbours' states, so its weight in the filled states can be too high.", "The remaining notes are on the crystal's structure and ground state.", "In a wide-gap oxide of Ti, V, Nb, Ta, Mo or W, the gap in r²SCAN is typically 0 to 15% below the measured edge of absorption, by our tests."], "values": {"filled_shells": {"Ga 4s": {"electrons_per_atom": 0.4, "centre_eV": -5.36, "lower_mark_eV": -5.9, "upper_mark_eV": -3.2}, "Ga 4p": {"electrons_per_atom": 0.8, "centre_eV": -3.17, "lower_mark_eV": -4.3, "upper_mark_eV": -1.4}, "Nb 4d": {"electrons_per_atom": 2.5, "centre_eV": -3.49, "lower_mark_eV": -5.1, "upper_mark_eV": -1.8}, "O 2p": {"electrons_per_atom": 5.0, "centre_eV": -1.96, "lower_mark_eV": -4.3, "upper_mark_eV": -0.5}}, "shares_within_0.3_eV_of_the_valence_band_top_percent": {"O 2p": 96, "Ca 3d": 1, "Nb 4d": 1, "the rest": 2}, "shares_within_0.3_eV_of_the_conduction_band_bottom_percent": {"Nb 4d": 77, "O 2p": 14, "Ga 4s": 3, "Ga 4p": 2, "Ca 3d": 1, "the rest": 3}, "shares_of_the_highest_filled_state_percent": {"O 2p": 97, "Ca 3d": 1, "Nb 4d": 1, "the rest": 2}, "shares_of_the_lowest_empty_state_percent": {"Nb 4d": 77, "O 2p": 11, "Ga 4s": 8, "the rest": 3}}, "structure": {"cell": {"a": 6.75, "b": 9.074, "c": 7.417, "beta": 114.17}, "sites": [["Ca", "4e", 0, 0.3299, 0.25], ["Ga", "4e", 0, 0.6841, 0.25], ["Nb", "4a", 0, 0, 0], ["O", "4e", 0, 0.0715, 0.25], ["O", "8f", 0.1066, 0.2025, 0.6058], ["O", "8f", 0.1934, 0.4464, 0.9195]], "relaxed_in": "r²SCAN", "starting_structure": "a calculated one from the Alexandria database"}, "ground_state": {"method": "r²SCAN", "program": "our DFT code", "energy_above_hull_meV_per_atom": 29, "magnetic_order": "none"}, "run_times": {"this_property": ["Our DFT code, r²SCAN single point with density of states, 2 runs (16 atoms, 100 k-points, 968-point k-mesh for the density of states): 29 to 37 s each on 16 vCPUs (AMD EPYC).", "Of these, the runs added for the analysis of the shells (methods run: r²SCAN) used 9.9 vCPU-minutes.", "Of these, the runs added for the analysis of the band edges (methods run: r²SCAN) used 7.7 vCPU-minutes.", "A calculation may also rest on runs that weren't added for it."]}}